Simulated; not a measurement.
{"formula": "TiMnRhGe", "space_group": "F-43m", "property": "lattice thermal conductivity", "of": {"temperature_K": 600}, "method": {"name": "the phonons' Boltzmann equation with three-phonon, four-phonon and isotope scattering, and wave-like tunnelling between branches, on forces from r²SCAN", "program": "The DFT code, phono3py 4.13 and FourPhonon 1.3, with our own scripts for the force constants", "known_error": "In our test of r²SCAN near 300 K on 44 crystals that are bonded in three dimensions, it lay typically 13% above single crystals' measured values and 50% above polycrystals', and one in ten was off by a factor of 2."}, "notes": ["The crystal is taken as perfectly ordered, and any mixing of its elements on one kind of site, as in a solid solution, would usually lower the conductivity, and greatly if their masses differ widely.", "The conductivity is a mean over directions, for the perfect lattice as it is at 0 K, whether or not that survives to this temperature.", "The force constants were fitted to the forces in 84 randomly displaced supercells, with Born charges found by perturbation theory with r²SCAN.", "The strongest bonds set the cubic forces' share, which says little of a loosely held atom.", "The carriers' medians are weighted by the heat that each mode carries, and that of the free path needn't be the product of the other two. These medians follow whichever modes still carry the heat, so more scattering can raise them.", "Branches are counted from the lowest at each wavevector.", "The phonons' mesh has 3,375 wavevectors, and a listed mode's share of the heat is that of all its equivalent wavevectors together. The modes nearest Γ also stand for the longer waves that the mesh misses, so their shares, and those of the lowest frequencies, depend on the mesh.", "Tunnelling between branches is in the conductivity, and is left out of the shares of the heat and of the medians.", "The grains' walls are taken to scatter every phonon.", "Wavevectors q are in the reciprocal axes of the conventional cell.", "The remaining notes are on the crystal's structure and ground state.", "In an intermetallic compound, boride, carbide or silicide of a transition metal, the gap in r²SCAN can be too wide as well as too narrow."], "values": {"conductivity_W_per_m_K": 8.4, "isotopically_pure_conductivity_W_per_m_K": 8.6, "conductivity_in_100_nm_grains_W_per_m_K": 6.8, "frequency_below_which_heat_is_carried_in_100_nm_grains_cm-1": {"50%": 127, "90%": 249}, "percent_of_heat_by_the_lowest_three_branches_in_100_nm_grains": 67, "lattice_thermal_diffusivity_mm2_per_s": 2.7, "isochoric_heat_capacity_MJ_per_m3_K": 3.08, "heat_carriers": {"median_free_path_nm": 13, "median_speed_km_per_s": 3.0, "median_lifetime_ps": 4.5, "percent_of_heat_capacity_that_carries_half_the_heat": 3.5}, "frequency_below_which_heat_is_carried_cm-1": {"50%": 117, "90%": 243}, "percent_of_heat_by_frequency_cm-1": {"0 to 50": 16, "50 to 100": 22, "100 to 150": 29, "150 to 200": 12, "200 to 250": 13, "250 to 300": 4, "over 300": 4}, "percent_of_heat_by_branch": {"1": 22, "2": 21, "3": 29, "4": 2, "5": 5, "6": 4, "7 to 12": 17}, "modes_that_carry_the_most_heat": [{"branch": 3, "at": "q = (1/15, 1/15, 1/15)", "equivalent_wavevectors": 8, "frequency_cm-1": 42, "speed_km_per_s": 6.4, "lifetime_ps": 20, "percent_of_heat": 3.4}, {"branch": 3, "at": "q = (1/5, 1/15, 1/15)", "equivalent_wavevectors": 24, "frequency_cm-1": 79, "speed_km_per_s": 6.0, "lifetime_ps": 8.5, "percent_of_heat": 2.8}, {"branch": 3, "at": "q = (2/15, 0, 0)", "equivalent_wavevectors": 6, "frequency_cm-1": 49, "speed_km_per_s": 6.4, "lifetime_ps": 18, "percent_of_heat": 2.1}, {"branch": 3, "at": "q = (2/15, 2/15, 0)", "equivalent_wavevectors": 12, "frequency_cm-1": 68, "speed_km_per_s": 6.2, "lifetime_ps": 11, "percent_of_heat": 2.1}, {"branch": 1, "at": "q = (1/15, 1/15, 1/15)", "equivalent_wavevectors": 8, "frequency_cm-1": 23, "speed_km_per_s": 3.6, "lifetime_ps": 40, "percent_of_heat": 2.1}, {"branch": 2, "at": "q = (1/15, 1/15, 1/15)", "equivalent_wavevectors": 8, "frequency_cm-1": 23, "speed_km_per_s": 3.6, "lifetime_ps": 40, "percent_of_heat": 2.1}, {"branch": 3, "at": "q = (1/3, 1/15, 1/15)", "equivalent_wavevectors": 24, "frequency_cm-1": 120, "speed_km_per_s": 5.2, "lifetime_ps": 9.3, "percent_of_heat": 2.0}, {"branch": 3, "at": "q = (4/15, 2/15, 0)", "equivalent_wavevectors": 24, "frequency_cm-1": 105, "speed_km_per_s": 5.6, "lifetime_ps": 6.3, "percent_of_heat": 1.6}], "heat_capacity_weighted_anharmonic_linewidth_percent_of_frequency": 0.79, "cubic_forces_at_classical_thermal_displacements_percent_of_harmonic": 16, "four_phonon_percent_of_heat_carrying_phonons_scattering": 13, "tunnelling_percent_of_conductivity": 1}, "structure": {"cell": {"a": 5.942}, "sites": [["Ti", "4a", 0, 0, 0], ["Mn", "4c", 0.25, 0.25, 0.25], ["Rh", "4d", 0.75, 0.75, 0.75], ["Ge", "4b", 0.5, 0.5, 0.5]], "relaxed_in": "r²SCAN", "starting_structure": "a calculated one from the Open Quantum Materials Database"}, "ground_state": {"method": "r²SCAN", "program": "dft", "energy_above_hull_meV_per_atom": 134, "magnetic_order": "none"}, "notes_on_the_results": {"notes": ["The conductivity would be 20% higher without four-phonon scattering, and 1% lower in the relaxation-time approximation.", "Our own correction for the longest sound waves, which phono3py's mesh samples poorly, gives 6% of the conductivity.", "By the fitted force constants, the lowest optical mode at Γ is 214 cm⁻¹, with 72% of its kinetic energy on Ge and 22% on Rh; and the lowest mode of the waves that double the cell, at L, is 133 cm⁻¹, moving the atoms mostly across the wavevector, with 58% of its kinetic energy on Rh, 31% on Ge and 11% on Ti. A mode can be low because its atoms are heavy, so these shares needn't show which atom is held most loosely.", "A separate calculation of its harmonic spectrum, by frozen waves, found no imaginary mode at its own wavevectors."]}, "run_times": {"this_property": ["Drawing of randomly displaced supercells: 1 s on 4 vCPUs (Intel Xeon).", "r²SCAN single point, 86 runs: from 17 s (24 atoms, 54 k-points) to 1.8 min (32 atoms, 90 k-points) on 16 vCPUs (Intel Xeon), summing to 48 min.", "r²SCAN single point, 2 runs (16 atoms, 90 k-points): 26 s each on 4 vCPUs (AMD EPYC).", "r²SCAN DFPT permittivity and Born charges with their ground state (4 atoms, 9×9×9 k-mesh, further k-points of its own for the field's response): 53 s on 4 vCPUs (Intel Xeon).", "phono3py and FourPhonon, phonon Boltzmann transport with three-phonon scattering and randomly sampled four-phonon processes, after a fit of force constants to given forces (4 atoms, 3,375 three-phonon q-points): 1.7 min on 16 vCPUs (AMD EPYC).", "Together these used 13 vCPU-hours."]}}